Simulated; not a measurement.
{"formula": "YAlGe2", "space_group": "I4/mmm", "property": "Bader charges", "method": {"name": "r²SCAN, with Bader's analysis of the density", "program": "our DFT code", "known_error": "In our tests on over 100 crystals, our DFT code's and VASP's mean charges of an element differed by 0.01 e in the median, and by about 0.3 e at most, in perchlorates, where our DFT code's match a calculation with all the electrons."}, "notes": ["Sites are numbered by element in the order of the structure's list, and are given only where an element's atoms differ by 0.05 e or more.", "A Bader charge is not an oxidation state: in a salt it's usually smaller, and in an alloy it also counts how the atoms share the space.", "Our own script averages the atoms' charges, and gives any maximum of the density on a bond between two like atoms of a non-metal or metalloid to those atoms.", "Electrons between the atoms, as in an electride, count as an atom's unless the density has a maximum there."], "values": {"mean_charges_e": {"Y": 1.64, "Al": 1.52, "Ge": -1.58}, "charges_of_unlike_sites_e": {"Ge1": -0.81, "Ge2": -2.35}, "mean_basin_volumes_Å3": {"Y": 16.0, "Al": 9.3, "Ge": 27.8}}, "structure": {"cell": {"a": 3.993, "c": 20.287}, "sites": [["Y", "4e", 0, 0, 0.1086], ["Al", "4d", 0, 0.5, 0.25], ["Ge", "4c", 0, 0.5, 0], ["Ge", "4e", 0, 0, 0.3322]], "relaxed_in": "r²SCAN", "starting_structure": "a calculated one from the Alexandria database"}, "ground_state": {"method": "r²SCAN", "program": "our DFT code", "energy_above_hull_meV_per_atom": 71, "magnetic_order": "none"}, "run_times": {"this_property": ["Our DFT code, r²SCAN single point with Bader charges (8 atoms, 675 k-points): 22 s on 4 vCPUs (AMD EPYC)."]}}